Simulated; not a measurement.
{"formula": "Sr2AuZn", "space_group": "P2_1/m", "property": "plasma frequency and Fermi velocity", "method": {"name": "r²SCAN", "program": "The DFT code and BoltzTraP2 26.3.1", "known_error": "In our tests on 28 metals, its plasma frequencies missed the measured ones by 13% in the median and were mostly too high, most of all in the magnets Fe and FeSn, at 1.7 and 2.6 times the measured."}, "notes": ["BoltzTraP2 interpolated the bands from 1780 irreducible k-points. The sums over the Fermi surface are at 300 K, without spin–orbit coupling. The plasma frequency is Drude's, unscreened. All electrons are taken to have one mean free path λ, which isn't calculated. Correlations that make electrons heavier are left out."], "values": {"plasma_frequency_eV": 3.74, "rms_fermi_velocity_1e5_m_per_s": 5.27, "resistivity_times_mean_free_path_1e-16_ohm_m2": 20.7, "lowest_plasma_frequency_eV": 2.78, "highest_plasma_frequency_eV": 4.66, "resistivity_times_mean_free_path_along_best_axis_1e-16_ohm_m2": 14.7, "resistivity_times_mean_free_path_along_worst_axis_1e-16_ohm_m2": 32.6}, "structure": {"cell": {"a": 6.261, "b": 4.566, "c": 8.974, "beta": 109.03}, "sites": [["Sr", "2e", 0.2075, 0.25, 0.4269], ["Sr", "2e", 0.7193, 0.25, 0.9309], ["Au", "2e", 0.1626, 0.25, 0.7809], ["Zn", "2e", 0.656, 0.25, 0.2794]], "relaxed_in": "r²SCAN", "starting_structure": "a calculated one from the Alexandria database"}, "ground_state": {"method": "r²SCAN", "program": "dft", "energy_above_hull_meV_per_atom": 5, "magnetic_order": "none"}, "notes_on_the_results": {"notes": ["The plasma frequency is 4.66 eV along b, 3.53 at 3° from [101] and 2.78 at 18° from [10−1], with a root mean square of 3.74. On their own k-mesh, these sums have 0.58 states per eV and atom at the Fermi level.", "The resistivity times λ is 14.7 × 10⁻¹⁶ Ω m² along b, 21.6 at 5° from [101] and 32.6 at 16° from [10−1], with a harmonic mean of 20.7."]}, "run_times": {"this_property": ["r²SCAN single point with band energies, 7 runs (8 atoms, 200 k-points): from 12 s (bands at 92 k-points) to 36 s (bands at 1,780 k-points) on 16 vCPUs (AMD EPYC), summing to 2.1 min.", "BoltzTraP2, band interpolation and Boltzmann transport, 4 runs (8 atoms, 6 bands): from 3 s (92 irreducible k-points) to 15 s (1,780 irreducible k-points) on 4 vCPUs (AMD EPYC), summing to 27 s.", "Together these used 36 vCPU-minutes."]}}